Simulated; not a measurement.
{"material": "amorphous SiO₂/largely crystalline HfO₂ with an oxide layer of 50% Rb and 50% Tb", "family": "dipole layers between amorphous silica and largely crystalline hafnia", "design": {"dopant": "Rb", "codopant": "Tb", "share": 50}, "added_cations_1e14_per_cm2": {"Rb": 3.63, "Tb": 3.63}, "method": "Learned potentials made this structure. NEP89 quenched the two films, and PET-MAD relaxed them, and then, with every mass set to 25 u, melted the middle of the stack at 5000 K, held it at 3200 K for 4.5 ps, cooled it to 1400 K in 9 ps and then to 100 K, and relaxed it. r²SCAN in our DFT code at 500 eV (PAW, Γ point, dipole correction) then relaxed it for up to 12 steps, towards 0.12 eV/Å. Atoms tagged 0 stayed where the potentials put them, and those tagged 2 moved as one body. The undoped stacks' and crystalline oxides' values were calculated beforehand in our DFT code, with the same PAW files. A threshold shift is the vacuum step of a blank, which is the same stack with a layer of HfO₂, less this stack's. The learned potential is poor for open 4f shells, so it melted Y in place of Tb, and only the DFT relaxation tells the two apart. There Tb is trivalent, with its 4f electrons held in the core, so their levels are left out of the gap.", "check_against_measurements": "This method missed its check: for six elements, differences between mean shifts were 0.32 V off, where 0.25 was allowed and predicting no change gives 0.44. That supports a large change's direction, and not its size. The other quantities are unchecked. No measured shift was compared for Rb. No measured shift was compared for Tb.", "limits": "There is no silicon channel, gate metal or fixed charge, and the layer was put at the interface by hand. The potentials have no explicit long-range electrostatics. PET-MAD's energies favour large dipoles more than r²SCAN's do, so it probably exaggerates differences between layers. The slab's free faces can set its gap. The melt's height is fixed by an assumed volume for each oxide, which the added thickness mostly repeats.", "note": "This is one small glass. Its step scatters from glass to glass by 0.6 to 1.2 V, depending on the layer, so only the mean of many is a prediction. A state's shares are as our DFT code divides it among the atoms, and another division would give other shares.", "caution": "Some of these results are doubtful; see the notes after them.", "zero_of_the_shifts": "The blank only adds HfO₂ to HfO₂, which should shift nothing, yet its vacuum step lies 0.26 ± 0.05 V from that of the stack with no layer, for an unknown cause. So the zero of these shifts is unsure by about that much, and those from the blank were mostly more negative than the measured ones.", "threshold_shift_of_all_cells_V": {"mean": -1.155, "standard_error": 0.095, "cells": 125, "mean_from_the_stack_with_no_layer": -0.887}, "r2SCAN": {"vacuum_step_hafnia_less_silica_eV": 1.267, "slab_gap_eV": 2.713, "highest_filled_state_shares": {"O": 0.95, "Si": 0.0, "Hf": 0.05, "Tb": 0.0, "Rb": 0.0}, "lowest_empty_state_shares": {"O": 0.66, "Si": 0.23, "Hf": 0.0, "Tb": 0.04, "Rb": 0.07}, "threshold_shift_V": -2.369, "largest_force_left_eV_per_angstrom": 0.238, "dopants": {"Rb": {"effective_coordination_number": 4.86, "oxygen_bond_angstrom": 2.888, "share_of_its_oxygens_on_Si": 0.55, "share_of_its_oxygens_on_Hf": 0.45}, "Tb": {"effective_coordination_number": 4.49, "oxygen_bond_angstrom": 2.218, "share_of_its_oxygens_on_Si": 0.4, "share_of_its_oxygens_on_Hf": 0.53}}, "Si_O_Si_bridges": 45, "oxygens_on_one_Si": 6, "O_O_bonds": 0}, "structure_from_the_learned_potentials": {"cell_angstrom": [10.5, 10.5, 29.0], "elements": "O Si O Si O O Si Si O Si O Si O O O O Si O O O O Si Si O O O Si O O O O O Si O O O O Si O O O O Si O O Si Si Si O O O Si O O Si O O O O O O Si Si O O O O O Si Si Si Si O O O O O Hf O Hf O Hf O O O O Hf O O O Hf O O O Hf Hf O O O O O Hf O O O Hf O O O O O Hf Hf Hf Hf Hf Hf O O Hf O O O O Hf Hf O Hf O O Hf O Hf O O O O Hf Hf Hf O O O O O Tb O Rb Rb Rb Rb Tb Tb O O Tb O O O O", "tags": "1100011110000011101010000110011010101000100101000000110010011111111111001212111211112212122112111112212212221221121221222122121222221111221212111111111111111111", "positions_angstrom": [[2.726, 0.781, 12.834], [1.247, 1.483, 13.342], [5.775, 4.204, 5.366], [0.482, 7.724, 6.009], [7.397, 4.171, 7.376], [2.518, 3.642, 9.738], [5.796, 0.948, 9.658], [6.035, 8.272, 10.801], [9.002, 8.619, 12.411], [7.151, 4.893, 5.929], [1.87, 5.605, 8.244], [2.647, 4.184, 8.255], [4.549, 8.046, 6.267], [10.038, 4.964, 7.24], [6.614, 2.335, 9.389], [4.848, 4.616, 10.081], [5.92, 5.772, 9.689], [0.224, 9.252, 5.465], [7.398, 7.945, 9.844], [6.677, 8.81, 7.38], [0.66, 0.343, 14.309], [1.114, 0.074, 5.917], [10.056, 5.0, 5.609], [2.691, 8.866, 8.17], [0.391, 0.531, 7.285], [2.879, 5.266, 11.875], [3.498, 4.176, 10.914], [0.072, 7.45, 7.584], [1.223, 1.496, 5.136], [10.07, 5.732, 9.709], [8.4, 0.733, 11.826], [8.544, 4.627, 5.105], [3.649, 9.779, 9.242], [0.797, 4.043, 5.129], [3.68, 2.767, 11.691], [3.434, 2.932, 5.42], [6.939, 10.33, 9.542], [5.918, 7.465, 6.898], [4.088, 4.281, 7.519], [10.306, 6.548, 5.127], [6.501, 9.175, 12.025], [8.363, 1.619, 7.47], [0.286, 5.98, 8.265], [9.128, 3.381, 10.917], [2.669, 10.062, 5.97], [9.051, 7.088, 13.126], [9.507, 0.617, 8.093], [7.537, 9.067, 8.725], [5.611, 6.534, 8.19], [2.092, 7.518, 5.957], [8.942, 9.605, 8.197], [4.738, 3.371, 6.323], [2.85, 6.171, 14.8], [9.795, 1.142, 9.609], [7.131, 2.637, 7.86], [1.788, 3.089, 7.382], [0.357, 1.608, 11.942], [5.706, 2.26, 7.093], [6.842, 6.506, 5.961], [7.432, 5.164, 9.872], [4.607, 0.443, 8.614], [9.491, 1.751, 11.096], [7.893, 9.861, 12.656], [5.683, 6.717, 11.04], [7.618, 10.124, 14.186], [4.668, 8.778, 10.036], [5.11, 0.872, 11.132], [2.77, 0.145, 10.345], [3.527, 1.157, 11.483], [8.874, 4.996, 10.615], [1.808, 2.898, 5.745], [3.081, 8.616, 6.605], [0.343, 0.253, 18.184], [2.061, 8.988, 23.891], [0.306, 3.008, 18.144], [5.561, 8.986, 23.887], [7.543, 5.524, 18.275], [0.323, 6.862, 19.763], [9.063, 7.964, 19.983], [3.812, 2.589, 23.453], [2.079, 2.713, 19.994], [3.881, 1.686, 19.694], [9.247, 9.282, 16.375], [3.214, 5.836, 18.134], [3.814, 4.059, 22.062], [7.313, 4.057, 22.072], [5.727, 4.318, 18.218], [2.07, 6.546, 23.836], [5.633, 7.983, 19.964], [0.311, 4.061, 22.075], [7.311, 2.584, 23.458], [2.043, 7.974, 20.054], [7.33, 0.245, 18.167], [9.061, 6.544, 23.843], [3.776, 6.858, 19.804], [0.344, 1.558, 19.723], [7.376, 8.232, 18.09], [3.86, 0.311, 18.238], [2.035, 5.403, 20.285], [2.065, 3.737, 23.883], [7.315, 1.332, 21.872], [5.588, 9.44, 18.483], [3.82, 6.587, 21.877], [0.304, 1.335, 21.877], [0.269, 5.482, 18.274], [5.564, 5.176, 22.36], [0.309, 9.307, 22.078], [7.314, 6.585, 21.881], [7.438, 3.053, 18.015], [3.81, 9.307, 22.071], [9.059, 3.736, 23.891], [9.114, 4.208, 18.678], [2.008, 4.214, 18.619], [3.813, 7.838, 23.464], [2.056, 9.417, 18.507], [0.311, 7.84, 23.471], [9.061, 5.177, 22.367], [2.035, 0.196, 20.194], [5.562, 1.293, 23.823], [7.311, 7.837, 23.467], [3.81, 1.332, 21.872], [9.097, 0.184, 20.173], [7.313, 9.304, 22.073], [5.563, 6.543, 23.837], [9.135, 9.419, 18.489], [0.31, 2.589, 23.461], [3.834, 8.299, 18.379], [5.562, 10.42, 22.354], [0.313, 6.588, 21.886], [9.059, 8.988, 23.895], [2.06, 10.424, 22.36], [5.559, 3.735, 23.884], [7.339, 6.878, 19.728], [0.346, 8.236, 18.235], [9.065, 2.705, 20.019], [9.097, 5.435, 20.291], [2.06, 1.297, 23.828], [9.06, 10.424, 22.361], [7.311, 1.595, 19.678], [2.064, 5.177, 22.361], [5.601, 0.21, 20.196], [9.057, 1.294, 23.834], [2.259, 8.975, 16.422], [5.481, 5.443, 19.984], [8.938, 5.851, 12.002], [3.876, 7.102, 16.447], [5.633, 2.722, 19.805], [9.068, 1.612, 15.926], [3.877, 0.8, 15.606], [0.538, 8.789, 10.506], [5.581, 5.221, 13.799], [0.534, 8.885, 15.295], [7.359, 8.478, 15.74], [7.864, 6.97, 14.183], [1.409, 2.971, 13.931], [1.58, 5.204, 13.602], [0.058, 6.996, 13.762], [3.795, 3.229, 18.136], [5.388, 5.404, 16.594], [5.383, 8.897, 16.389]]}, "structure_after_r2SCAN": {"cell_angstrom": [10.5, 10.5, 29.0], "elements": "O Si O Si O O Si Si O Si O Si O O O O Si O O O O Si Si O O O Si O O O O O Si O O O O Si O O O O Si O O Si Si Si O O O Si O O Si O O O O O O Si Si O O O O O Si Si Si Si O O O O O Hf O Hf O Hf O O O O Hf O O O Hf O O O Hf Hf O O O O O Hf O O O Hf O O O O O Hf Hf Hf Hf Hf Hf O O Hf O O O O Hf Hf O Hf O O Hf O Hf O O O O Hf Hf Hf O O O O O Tb O Rb Rb Rb Rb Tb Tb O O Tb O O O O", "tags": "1100011110000011101010000110011010101000100101000000110010011111111111001212111211112212122112111112212212221221121221222122121222221111221212111111111111111111", "positions_angstrom": [[2.792, 0.75, 12.796], [1.283, 1.362, 13.352], [5.775, 4.204, 5.366], [0.482, 7.724, 6.009], [7.397, 4.171, 7.376], [2.505, 3.688, 9.755], [5.798, 0.941, 9.639], [6.02, 8.271, 10.799], [9.004, 8.56, 12.266], [7.151, 4.893, 5.929], [1.87, 5.605, 8.244], [2.647, 4.184, 8.255], [4.549, 8.046, 6.267], [10.038, 4.964, 7.24], [6.603, 2.338, 9.376], [4.82, 4.641, 10.076], [5.913, 5.776, 9.689], [0.224, 9.252, 5.465], [7.351, 7.932, 9.816], [6.677, 8.81, 7.38], [0.75, 0.08, 14.143], [1.114, 0.074, 5.917], [10.056, 5.0, 5.609], [2.691, 8.866, 8.17], [0.391, 0.531, 7.285], [2.916, 5.271, 11.96], [3.492, 4.204, 10.94], [0.072, 7.45, 7.584], [1.223, 1.496, 5.136], [10.055, 5.672, 9.687], [8.438, 0.701, 11.74], [8.544, 4.627, 5.105], [3.636, 9.792, 9.232], [0.797, 4.043, 5.129], [3.702, 2.787, 11.68], [3.434, 2.932, 5.42], [6.943, 10.339, 9.52], [5.918, 7.465, 6.898], [4.088, 4.281, 7.519], [10.306, 6.548, 5.127], [6.509, 9.193, 11.995], [8.363, 1.619, 7.47], [0.286, 5.98, 8.265], [9.113, 3.342, 10.898], [2.669, 10.062, 5.97], [9.084, 7.044, 12.985], [9.507, 0.617, 8.093], [7.537, 9.067, 8.725], [5.611, 6.534, 8.19], [2.092, 7.518, 5.957], [8.942, 9.605, 8.197], [4.738, 3.371, 6.323], [2.492, 6.565, 14.937], [9.85, 1.184, 9.568], [7.131, 2.637, 7.86], [1.788, 3.089, 7.382], [0.402, 1.595, 11.934], [5.706, 2.26, 7.093], [6.842, 6.506, 5.961], [7.404, 5.12, 9.814], [4.625, 0.422, 8.586], [9.548, 1.723, 11.07], [7.953, 9.831, 12.579], [5.672, 6.714, 11.039], [7.728, 10.151, 14.096], [4.634, 8.785, 10.056], [5.132, 0.894, 11.114], [2.786, 0.212, 10.302], [3.554, 1.188, 11.454], [8.845, 4.945, 10.564], [1.808, 2.898, 5.745], [3.081, 8.616, 6.605], [0.608, 0.312, 18.039], [2.34, 9.094, 23.705], [0.572, 3.079, 17.958], [5.841, 9.092, 23.7], [7.79, 5.617, 18.076], [0.613, 6.939, 19.554], [9.382, 8.052, 19.757], [4.092, 2.695, 23.267], [2.344, 2.83, 19.818], [4.15, 1.798, 19.533], [9.464, 9.31, 16.242], [3.498, 5.916, 17.958], [4.094, 4.164, 21.876], [7.593, 4.163, 21.885], [5.99, 4.404, 18.037], [2.35, 6.652, 23.649], [5.897, 8.08, 19.833], [0.59, 4.167, 21.888], [7.59, 2.69, 23.271], [2.29, 8.09, 19.86], [7.615, 0.322, 17.992], [9.34, 6.65, 23.656], [4.045, 6.942, 19.642], [0.604, 1.658, 19.556], [7.613, 8.316, 17.966], [4.133, 0.399, 18.097], [2.296, 5.512, 20.08], [2.344, 3.843, 23.696], [7.595, 1.438, 21.685], [5.852, 9.526, 18.364], [4.099, 6.693, 21.69], [0.583, 1.441, 21.69], [0.536, 5.555, 18.047], [5.844, 5.282, 22.173], [0.588, 9.413, 21.891], [7.594, 6.691, 21.694], [7.694, 3.138, 17.794], [4.089, 9.413, 21.884], [9.339, 3.842, 23.704], [9.37, 4.297, 18.478], [2.277, 4.291, 18.433], [4.092, 7.944, 23.277], [2.362, 9.551, 18.361], [0.59, 7.946, 23.284], [9.341, 5.283, 22.18], [2.322, 0.329, 20.013], [5.842, 1.399, 23.637], [7.591, 7.943, 23.281], [4.09, 1.438, 21.685], [9.361, 0.293, 19.985], [7.593, 9.41, 21.886], [5.842, 6.649, 23.65], [9.399, 9.509, 18.319], [0.589, 2.695, 23.275], [4.11, 8.373, 18.223], [5.842, 10.526, 22.168], [0.593, 6.694, 21.699], [9.339, 9.094, 23.709], [2.339, 10.53, 22.173], [5.838, 3.841, 23.697], [7.607, 6.959, 19.562], [0.674, 8.275, 17.909], [9.323, 2.812, 19.828], [9.375, 5.537, 20.078], [2.339, 1.403, 23.641], [9.339, 10.53, 22.174], [7.579, 1.69, 19.5], [2.344, 5.283, 22.174], [5.882, 0.333, 20.012], [9.337, 1.4, 23.648], [2.625, 9.224, 16.291], [5.757, 5.549, 19.78], [8.787, 5.784, 11.936], [4.115, 7.22, 16.305], [5.908, 2.842, 19.598], [9.369, 1.553, 15.827], [4.198, 0.855, 15.47], [1.192, 8.821, 11.655], [6.17, 4.958, 13.743], [0.854, 8.569, 15.479], [7.571, 8.506, 15.658], [7.994, 6.947, 14.139], [1.428, 2.838, 13.996], [1.62, 5.16, 13.727], [0.121, 6.852, 13.476], [4.057, 3.313, 17.936], [5.592, 5.447, 16.339], [5.605, 9.0, 16.269]]}, "notes_on_the_results": {"known_limit": "Where our DFT code holds a lanthanide's 4f shell in the core, it uses pslibrary's PAW files with an added f projector. That projector was set by agreement with VASP, so a repeat in VASP isn't wholly independent. "}, "run_times": ["melt and quench of 2 cells with the learned potential PET-MAD, 64 runs (160 atoms): 2,003 to 4,885 s each on 4 vCPUs (AMD EPYC, Intel Xeon).", "r²SCAN relaxation in our DFT code, 125 runs (160 atoms): 117 to 984 s each on 16 vCPUs (AMD EPYC, Intel Xeon).", "HSE06 single point in our DFT code, 4 runs (160 atoms): 508 to 634 s each on 16 vCPUs (AMD EPYC)."]}